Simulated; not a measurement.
{"formula": "RbErBeF6", "space_group": "P2_1/m", "property": "refractive index and optical absorption", "method": {"name": "r²SCAN by independent particles, moved to HSE06's gap, without excitons, local fields, phonons or spin–orbit coupling", "program": "our DFT code", "known_error": "We have no test with 4f electrons held in the core, and in our tests on 54 other crystals with direct gaps over 1.2 eV, it missed the refractive index measured below the gap by 3% on average."}, "notes": ["The 4f electrons of Er are held in the core, so every transition from or to them is missing, and the real crystal can absorb light below these onsets.", "The onsets rest on HSE06's gap, which is too narrow in such halides, and leave out excitons, which lower a real edge and so take back part of that error. In our tests on five, that gap lay from 1.5 eV under the measured edge of absorption to 0.3 above it.", "The remaining notes are on the crystal's structure and ground state.", "Er is calculated as trivalent, with its 4f electrons held in the core, so their moment and levels are left out. Its PAW file is pslibrary's, regenerated with an added f projector that was set by agreement with VASP.", "The gap in r²SCAN is usually too narrow, but the 4f levels that are left out, above all Pr's and Tb's, can really lie inside a wide gap, and make the real one narrower still."], "structure": {"cell": {"a": 6.407, "b": 5.774, "c": 7.134, "beta": 113.89}, "sites": [["Rb", "2e", 0.0836, 0.25, 0.2168], ["Er", "2e", 0.3926, 0.25, 0.8222], ["Be", "2e", 0.7683, 0.25, 0.5357], ["F", "2e", 0, 0.25, 0.7276], ["F", "2e", 0.5736, 0.25, 0.6085], ["F", "4f", 0.2434, 0.5337, 0.5972], ["F", "4f", 0.323, 0.5013, 0.0286]], "relaxed_in": "r²SCAN", "starting_structure": "a calculated one from the Alexandria database"}, "values": {"refractive_index_at_long_wavelengths": 1.46, "electronic_permittivity": 2.13, "refractive_index_at_589_nm": 1.46, "refractive_index_at_589_nm_by_polarisation": {"at 53° from a": 1.46, "at 29° from c": 1.46, "along b": 1.47}, "birefringence_at_long_wavelengths": 0.012, "birefringence_at_589_nm": 0.013, "abbe_number": 120, "onset_of_direct_absorption_at_1_per_μm_eV": 10.09, "onset_above_band_gap_eV": 0.2, "onset_of_direct_absorption_at_10_per_μm_eV": 10.88, "direct_absorption_at_589_nm_per_μm": 0, "efficiency_of_an_ideal_solar_cell_0.5_μm_thick_by_direct_absorption_percent": 0.0}, "ground_state": {"method": "r²SCAN", "program": "our DFT code", "energy_above_hull_meV_per_atom": 0, "magnetic_order_without_4f_moments": "none"}, "notes_on_the_results": {"notes": ["Every transition is moved up by 1.41 eV, which makes the least direct gap 9.98 eV, as in HSE06. The band gap in HSE06 is 9.90 eV, and without phonons nothing is absorbed between the two.", "The transition across r²SCAN's least direct gap, at Γ, is forbidden or nearly so: its Kane energy 2|p|²/m is under 0.01 eV. The first transition at that point whose mean Kane energy is 1 eV or more lies 0.05 eV higher.", "Some polarisation reaches 1 per μm at 10.03 eV, and at 10.29 eV all of them do, a spread of 0.26 eV. The first polarisation lies at 7° from a and the last nearly perpendicular to the ab plane, 88° apart.", "Up to 17 eV, the mean ε₂, smoothed by 0.1 eV, has peaks of 3.0 at 13.5 eV and 2.0 at 14.7 eV."]}, "run_times": {"this_property": ["Our DFT code, HSE06 single point with band energies (18 atoms, 24 k-points, bands at 4 k-points): 2.5 min on 16 vCPUs (Intel Xeon).", "Our DFT code, r²SCAN single point with independent-particle optics (18 atoms, 72 k-points, 36-point k-mesh for the optics, 142 bands, k·p interpolation between the k-points): 86 s on 4 vCPUs (Intel Xeon).", "Our DFT code, r²SCAN single point with independent-particle optics (18 atoms, 72 k-points, 1 k-point for the optics, 56 empty bands): 38 s on 4 vCPUs (Intel Xeon).", "Together these used 49 vCPU-minutes."]}}